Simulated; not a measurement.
{"formula": "K2UO4", "space_group": "I4/mmm", "property": "electronic permittivity and Born charges", "method": {"name": "HSE06 perturbation theory, with the ions held, on the structure from r²SCAN", "program": "dft", "known_error": "In our tests of HSE06 on 19 crystals without moments, the electronic permittivity was typically 2% from the measured one, and at worst 35% too low, but no tested crystal had Pa or a heavier actinide."}, "notes": ["The indices and the reflectance, at normal incidence, hold well below the gap and above the vibrations, and the polarisability is by Clausius and Mossotti's relation. A single permittivity is a mean over directions, and the single index and the reflectance follow from the mean electronic permittivity. The principal indices are listed lowest first, and the birefringence is their spread.", "Tensors have x along a and y in the plane of a and b, and a Born tensor is that of the atom at its site's listed position, with a row for each direction of the field. An element's sites are numbered in the structure's order.", "The structure's stability wasn't tested in HSE06.", "The values leave out spin–orbit coupling.", "The remaining notes are on the crystal's structure and ground state.", "Where empty 5f levels set the gap, that in r²SCAN can be far narrower than a hybrid functional's, and we haven't tested it against measurement.", "With spin–orbit coupling a gap in r²SCAN is usually too narrow, so it needn't be nearer the real one than the gap without."], "values": {"electronic_permittivity": 3.25, "refractive_index": 1.8, "principal_refractive_indices": [1.692, 1.857, 1.857], "birefringence": 0.165, "reflectance_below_the_gap": 0.082, "electronic_polarisability_Å3_per_formula_unit": 12.7, "electronic_permittivity_tensor": [[3.45, 0, 0], [0, 3.45, 0], [0, 0, 2.86]], "born_charges_e": [{"site": "K", "mean": 1.19, "tensor": [[1.13, 0, 0], [0, 1.13, 0], [0, 0, 1.32]]}, {"site": "U", "mean": 6.26, "tensor": [[6.89, 0, 0], [0, 6.89, 0], [0, 0, 4.98]]}, {"site": "O1", "mean": -2.59, "tensor": [[-1.15, 0, 0], [0, -5.94, 0], [0, 0, -0.7]]}, {"site": "O2", "mean": -1.73, "tensor": [[-1.04, 0, 0], [0, -1.04, 0], [0, 0, -3.1]]}]}, "structure": {"cell": {"a": 4.34, "c": 13.2}, "sites": [["K", "4e", 0, 0, 0.3491], ["U", "2a", 0, 0, 0], ["O", "4c", 0, 0.5, 0], ["O", "4e", 0, 0, 0.146]], "relaxed_in": "r²SCAN", "starting_structure": "a measured one from the Crystallography Open Database"}, "ground_state": {"method": "r²SCAN", "program": "dft", "energy_above_hull_meV_per_atom": 0, "magnetic_order": "none"}, "run_times": {"this_property": ["HSE06 single point (7 atoms, 32 k-points): 75 s on 16 vCPUs (AMD EPYC).", "HSE06 DFPT permittivity and Born charges with their ground state (7 atoms, 32 k-points): 2.9 min on 16 vCPUs (AMD EPYC).", "Together these used 66 vCPU-minutes."]}}